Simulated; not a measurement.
{"formula": "ScTlPo2", "space_group": "R-3m", "property": "electric field gradients and quadrupole couplings", "method": {"name": "r²SCAN+rVV10", "program": "dft", "known_error": "These runs use's own PAW data, which differ from the ground state's."}, "notes": ["The gradients are for atoms at rest. Vzz is the tensor's principal value of largest size. A coupling is the size of eQVzz/h, for the isotope's tabulated quadrupole moment Q (Stone, IAEA, INDC(NDS)-0833, 2021).", "Spin–orbit coupling is left out, which can move the gradients at and beside Tl and Po. In our tests it moved some heavy elements' by next to nothing, and Bi's in Bi₂Se₃ by over half.", "We haven't compared a gradient at Tl and Po with measurement, so the known error doesn't cover it.", "The remaining notes are on the crystal's structure and ground state.", "Nearly all the compounds of Po from which the hull is built are copies of like elements' compounds, so a missing competing phase is likelier than usual."], "caution": "Some of these results are doubtful; see the notes after them.", "structure": {"cell": {"a": 4.334, "c": 24.534}, "sites": [["Sc", "3a", 0, 0, 0], ["Tl", "3b", 0, 0, 0.5], ["Po", "6c", 0, 0, 0.2637]], "relaxed_in": "r²SCAN+rVV10", "starting_structure": "a guess, made by putting other elements into another crystal's structure, with its cell estimated from like compounds, by learned potentials and a fit to DFT's volumes"}, "values": {"sites": {"Sc": {"Vzz_1e21_V_per_m2": -0.5, "asymmetry": 0.0, "Vzz_axis": "along c", "isotope": "45Sc", "quadrupole_coupling_size_MHz": 2.67, "highest_NQR_line_MHz": 0.571}, "Tl": {"Vzz_1e21_V_per_m2": -4.5, "asymmetry": 0.0}, "Po": {"Vzz_1e21_V_per_m2": 8.36, "asymmetry": 0.0}}}, "ground_state": {"method": "r²SCAN+rVV10", "program": "dft", "energy_above_hull_meV_per_atom": 0, "magnetic_order": "none"}, "notes_on_the_results": {"notes": ["At Tl and Po, a coarser mesh of k-points may change the gradient by up to a quarter, or by 0.04 × 10²¹ V/m² where it is small.", "The remaining notes are on the crystal's structure and ground state.", "The ground state's bands, in r²SCAN+rVV10, touch or overlap only slightly, and that functional can close a real gap."]}, "run_times": {"this_property": ["r²SCAN+rVV10 single point with electric field gradients (4 atoms, 8,788 k-points): 2.8 min on 4 vCPUs (Intel Xeon).", "r²SCAN+rVV10 single point with electric field gradients on a coarser k-mesh as a check (4 atoms, 3,200 k-points): 85 s on 4 vCPUs (Intel Xeon).", "Together these used 17 vCPU-minutes."]}}